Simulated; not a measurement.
{"formula": "CdGeAsP", "space_group": "I2_12_12_1", "property": "point defect", "of": {"defect": "Li on Cd's site"}, "method": {"name": "HSE06 supercell at one k-point, with the atoms held where r²SCAN left them after a search in PBEsol, and corrected for its size", "program": "VASP 6.6.1, with our DFT code for the band gap and the permittivities, and pydefect 0.10.1 for the correction"}, "notes": ["Charges from +1 to −1 were calculated, in a supercell of 48 atoms whose images lie 10.8 Å apart. There, at one mean-value k-point, away from Γ, VASP relaxed nine defect structures with PBEsol, and then, with r²SCAN, the best at each charge that the defect held. A relaxation stops, often at its first step in the second functional, once it is predicted to gain under 4 meV more in the first or 8 meV in the second, and that gain is counted. One that runs out of steps may have up to 50 meV left. The size correction (after Kumagai and Oba) uses a static permittivity of 14.8 to 14.9 by axis.", "Only the nearest neighbours are listed, so longer bonds may be left out.", "A shallow level's depth isn't the hybrid's own, since the model takes its mass and permittivity from the study in r²SCAN."], "caution": "Some of these results are doubtful; see the notes after them.", "structure": {"cell": {"a": 5.821, "b": 5.907, "c": 11.077}, "sites": [["Cd", "4c", 0, 0.25, 0.1162], ["Ge", "4c", 0, 0.25, 0.622], ["As", "4a", 0.2748, 0, 0.25], ["P", "4b", 0.25, 0.5369, 0]], "relaxed_in": "r²SCAN", "starting_structure": "a calculated one from the Materials Project"}, "values": {"host_band_gap_eV": 1.05, "stable_charges": [0, -1], "transition_levels": [{"charges": "0/-1", "above_valence_band_eV": 0.02, "below_conduction_band_eV": 1.03, "kind": "shallow acceptor"}]}, "ground_state": {"method": "r²SCAN", "program": "our DFT code", "energy_above_hull_meV_per_atom": 6, "magnetic_order": "none"}, "notes_on_the_results": {"notes": ["VASP then ran HSE06 on three of the defect's structures and on the perfect cell, with the atoms held. Those are the states that were stable in r²SCAN or might become so, and the hybrid hasn't tested any other charge. The valence-band top is the perfect cell's highest level, moved by r²SCAN's step from its k-point to the true top, and the gap of 1.1 eV is HSE06's by our DFT code.", "As the Fermi level rises through the gap, the defect's charge goes from 0 to −1. (0/−1) is shallow: no deeper state of its hole was found, and a hydrogen-like model with a calculated band mass of 0.28 free-electron masses binds it by roughly 0.018 eV. No positive state was found to be stable in the gap (though the crossing (+1/−1) lies only 0.10 eV inside the valence band).", "Counting from the valence-band top, the study from r²SCAN's energies, in the same gap, has (0/−1) shallow, about 0.018 eV from the valence-band top by a hydrogen-like model.", "At a charge of −1, it has 2 P at 2.47 Å and 2 As at 2.52 Å, where Cd had 2 P at 2.58 Å and 2 As at 2.63 Å.", "In HSE06 some of the charge is in a band at a charge of 0, so that state is left out.", "These further numbers aren't settled. A state at a charge of 0 isn't counted, since some of the charge is in a band. If it is counted, then by HSE06's own states, at +1, 0 and −1, (0/−1) lies 0.06 eV above the valence-band top. The energy of so spread a hole depends on the cell. At its one k-point, the perfect crystal's highest filled level lies 0.20 eV below the valence-band top, and the hole gains up to 0.11 eV by exchange with itself.", "The remaining notes are on the crystal's structure and ground state.", "At its size, the gap in r²SCAN is typically 20 to 40% too narrow, by our tests, and can be under half the real one."], "on_the_method": {"known_error": "Only two deep acceptors' levels were checked, which were 0.06 and 0.13 eV deeper than measured."}}, "run_times": {"this_property": ["Our DFT code, r²SCAN single point (8 atoms, 48 k-points): 10 s on 4 vCPUs (Intel Xeon Platinum 8259CL).", "Our DFT code, HSE06 single point with band energies (8 atoms, 75 k-points, bands at 3 k-points): 67 s on 16 vCPUs (AMD EPYC).", "Our DFT code, r²SCAN single point with band energies (8 atoms, 5×5×5 k-mesh, bands at 4 k-points): 13 s on 4 vCPUs (Intel Xeon).", "Our DFT code, r²SCAN DFPT Γ-point phonons, permittivity and Born charges with their ground state (8 atoms, 200 k-points, further k-points of its own for the field's response): 2.5 min on 16 vCPUs (AMD EPYC).", "pydefect, finite-size charge corrections, 10 runs: 2 to 3 s each on 4 vCPUs, summing to 21 s.", "Its runs, timed or not, include those on the perfect crystal, and the semilocal search for the defect's structures."]}}